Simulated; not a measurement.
{"material": "amorphous SiO₂/largely crystalline HfO₂ with an oxide layer of 50% Ag and 50% Y, at 10.9×10¹⁴ cations/cm²", "family": "thinner and thicker dipole layers between amorphous silica and largely crystalline hafnia", "design": {"dopant": "Ag", "codopant": "Y", "share": 50, "cations": 12}, "added_cations_1e14_per_cm2": {"Ag": 5.44, "Y": 5.44}, "method": "Learned potentials made this structure. NEP89 quenched the two films, and PET-MAD relaxed them, and then, with every mass set to 25 u, melted the middle of the stack at 5000 K, held it at 3200 K for 4.5 ps, cooled it to 1400 K in 9 ps and then to 100 K, and relaxed it. r²SCAN at 500 eV (PAW, Γ point, dipole correction) then relaxed it for up to 12 steps, towards 0.12 eV/Å. Atoms tagged 0 stayed where the potentials put them, and those tagged 2 moved as one body. The undoped stacks' and crystalline oxides' values were calculated beforehand in the DFT code, with the same PAW files. A threshold shift is the vacuum step of a blank, which is the same stack with a layer of HfO₂, less this stack's. The blank's layer has as many cations as this one. What HSE06 adds to the blank is taken from a blank with eight. No cell was tested for whether bonds still join the silica to the hafnia.", "check_against_measurements": "At this dose the method failed its check. With La, Al and Y, mean shifts from the blank were 0.37 V off, where predicting no shift gives 0.29, though the three came out in the measured order. From the stack with no layer, which wasn't the check's zero, they were 0.20 V off. The measured values were interpolated or scaled from other doses, and the other elements and quantities are unchecked at this one. No measured shift was compared for Ag. Measured with Y alone, in other stacks: −0.14 V for 0.1 nm of its oxide, and −0.22 V for 0.7 nm (Zheng et al., IEEE Transactions on Electron Devices, 2022).", "limits": "There is no silicon channel, gate metal or fixed charge, and the layer was put at the interface by hand. The potentials have no explicit long-range electrostatics. PET-MAD's energies favour large dipoles more than r²SCAN's do, so it probably exaggerates differences between layers. The slab's free faces can set its gap. The melt's height is fixed by an assumed volume for each oxide, which the added thickness mostly repeats.", "note": "This is one small glass. Its step scatters from glass to glass by 0.6 to 1.2 V, depending on the layer, so only the mean of many is a prediction. A state's shares are as the DFT code divides it among the atoms, and another division would give other shares.", "zero_of_the_shifts": "The blank only adds HfO₂ to HfO₂, which should shift nothing, yet its vacuum step lies 0.41 ± 0.05 V from that of the stack with no layer, for an unknown cause. So the zero of these shifts is unsure by about that much, and those from the blank were mostly more negative than the measured ones.", "threshold_shift_of_all_cells_V": {"mean": -1.019, "standard_error": 0.088, "cells": 117, "mean_from_the_stack_with_no_layer": -0.579}, "r2SCAN": {"vacuum_step_hafnia_less_silica_eV": -0.906, "slab_gap_eV": 2.382, "highest_filled_state_shares": {"Si": 0.0, "O": 0.46, "Hf": 0.03, "Ag": 0.5, "Y": 0.0}, "lowest_empty_state_shares": {"Si": 0.04, "O": 0.47, "Hf": 0.04, "Ag": 0.4, "Y": 0.05}, "threshold_shift_V": -1.065, "largest_force_left_eV_per_angstrom": 0.119, "dopants": {"Ag": {"effective_coordination_number": 3.69, "oxygen_bond_angstrom": 2.367, "share_of_its_oxygens_on_Si": 0.67, "share_of_its_oxygens_on_Hf": 0.29}, "Y": {"effective_coordination_number": 5.16, "oxygen_bond_angstrom": 2.243, "share_of_its_oxygens_on_Si": 0.28, "share_of_its_oxygens_on_Hf": 0.72}}, "Si_O_Si_bridges": 44, "oxygens_on_one_Si": 9, "O_O_bonds": 0}, "structure_from_the_learned_potentials": {"cell_angstrom": [10.5, 10.5, 30.0], "elements": "Si O Si O O Si Si O Si O O O O Si O Si O O O O Si O Si O O Si Si Si O O O O Si O O Si O O O Si O O O Si O Si O O O O O O O Si Si O O O O O O O Si Si Si O Si O O Si O O O Hf O O O Hf Hf O Hf O O O O O O O O O O Hf O O O Hf O O O Hf O O O O O Hf O O O Hf O Hf O Hf Hf O Hf O O O O O Hf Hf O Hf Hf O O O Hf O Hf Hf O O Hf O O O Hf O Hf Hf O O O Ag Y Y Ag O Ag O O O O O O Ag Ag Ag Y O Y Y Y O", "tags": "000011000110111111111010000111101010110101001101010011001110000000001100122111212212122122211111112122112221221221221211122211112212211221222111111111111111111111111111", "positions_angstrom": [[4.75, 7.036, 8.646], [2.42, 5.132, 5.9], [0.911, 1.338, 6.165], [9.968, 1.146, 5.396], [6.835, 2.943, 11.698], [7.956, 6.49, 8.75], [4.015, 5.354, 6.277], [6.361, 6.863, 8.856], [9.177, 10.267, 5.829], [10.34, 8.333, 9.941], [8.125, 0.545, 11.984], [8.077, 5.046, 7.998], [1.27, 2.219, 15.477], [4.054, 0.752, 10.947], [8.368, 6.032, 10.294], [0.178, 8.339, 11.532], [2.859, 4.489, 10.327], [5.343, 5.962, 14.625], [4.494, 0.944, 9.384], [2.308, 8.438, 9.434], [1.529, 4.652, 9.394], [4.184, 5.686, 7.886], [3.143, 8.287, 10.98], [8.884, 2.545, 8.11], [4.571, 6.675, 5.489], [6.017, 2.934, 6.252], [1.333, 4.062, 6.493], [6.861, 1.376, 11.39], [4.092, 8.015, 12.421], [7.314, 6.005, 12.701], [4.011, 7.677, 17.045], [9.097, 10.41, 7.469], [0.146, 3.624, 11.802], [2.568, 8.235, 5.508], [3.191, 2.04, 11.398], [8.727, 3.839, 7.137], [10.462, 9.881, 12.062], [7.041, 1.106, 9.748], [7.56, 3.459, 6.048], [8.19, 8.855, 15.809], [10.188, 4.301, 6.5], [5.46, 0.664, 11.812], [1.618, 2.688, 5.659], [0.97, 7.788, 8.861], [1.038, 6.147, 9.069], [9.689, 0.688, 11.527], [4.386, 8.223, 7.585], [10.205, 2.092, 12.168], [6.209, 0.022, 7.504], [9.783, 0.775, 9.91], [0.701, 8.116, 7.326], [10.209, 9.089, 5.308], [0.349, 3.838, 10.204], [3.035, 3.624, 11.707], [6.171, 10.5, 5.874], [0.667, 1.459, 7.764], [8.698, 7.639, 8.032], [1.601, 3.852, 12.511], [4.252, 7.281, 10.15], [5.818, 1.536, 5.413], [7.659, 10.104, 5.298], [1.819, 3.884, 8.015], [4.148, 8.184, 5.963], [5.887, 1.155, 8.614], [1.2, 8.951, 6.022], [4.926, 4.071, 5.86], [9.696, 1.158, 8.354], [5.078, 9.391, 5.373], [9.553, 4.695, 12.32], [8.709, 6.036, 11.877], [1.77, 10.483, 6.034], [5.759, 2.565, 7.823], [3.864, 0.744, 16.554], [4.33, 2.581, 24.277], [0.33, 9.585, 22.689], [6.732, 4.313, 21.016], [7.721, 2.746, 14.808], [5.102, 9.692, 20.626], [6.996, 7.831, 23.174], [9.098, 10.196, 15.714], [4.333, 6.08, 24.276], [3.187, 0.832, 24.699], [6.762, 0.667, 17.06], [5.629, 7.83, 24.647], [4.247, 5.909, 18.883], [0.332, 6.083, 22.689], [5.581, 9.584, 22.69], [8.586, 2.387, 17.433], [0.378, 4.331, 24.644], [8.106, 2.581, 22.886], [8.109, 6.082, 22.884], [2.732, 4.385, 19.216], [6.736, 7.885, 21.066], [9.778, 4.618, 19.972], [6.271, 2.525, 18.846], [5.51, 6.062, 20.534], [4.246, 7.768, 20.588], [1.02, 0.776, 20.902], [8.437, 4.332, 24.697], [0.393, 6.127, 20.596], [5.578, 2.582, 22.69], [3.189, 7.832, 24.698], [1.66, 6.092, 18.996], [1.541, 7.872, 21.072], [0.327, 2.58, 22.686], [9.582, 2.58, 24.273], [3.186, 4.332, 24.702], [4.122, 0.961, 20.743], [5.628, 4.33, 24.646], [9.585, 9.58, 24.277], [6.737, 0.838, 20.978], [9.582, 6.08, 24.274], [0.38, 0.832, 24.646], [6.652, 2.557, 16.46], [1.745, 4.332, 23.173], [2.859, 9.582, 22.887], [3.134, 2.418, 16.003], [5.581, 6.081, 22.689], [1.482, 2.786, 18.958], [8.917, 2.172, 19.998], [1.55, 4.354, 21.071], [8.439, 0.833, 24.701], [4.332, 9.582, 24.276], [6.995, 0.832, 23.175], [9.569, 7.588, 20.236], [0.338, 9.426, 20.372], [7.836, 8.11, 19.333], [1.294, 8.92, 18.668], [2.856, 2.582, 22.888], [2.86, 6.08, 22.887], [5.365, 2.486, 20.666], [5.629, 0.833, 24.648], [1.745, 0.831, 23.172], [3.072, 7.771, 18.867], [9.079, 9.928, 19.414], [8.107, 9.582, 22.893], [1.747, 7.831, 23.172], [3.914, 9.616, 18.89], [8.438, 7.829, 24.7], [0.38, 7.833, 24.645], [6.995, 4.331, 23.172], [6.998, 6.251, 19.134], [7.724, 0.898, 18.964], [0.233, 2.69, 20.521], [7.636, 8.42, 17.317], [9.2, 7.595, 15.452], [4.231, 4.172, 12.59], [8.122, 5.926, 16.147], [9.642, 1.742, 15.606], [7.911, 4.142, 19.059], [3.075, 6.157, 13.18], [1.687, 7.796, 11.795], [6.434, 4.207, 9.847], [4.191, 4.123, 20.559], [6.433, 9.648, 19.121], [9.582, 7.364, 12.247], [6.789, 4.541, 17.03], [3.218, 9.94, 11.133], [3.329, 3.967, 17.28], [7.912, 9.258, 9.295], [0.133, 8.203, 17.018], [2.646, 0.947, 18.714], [4.836, 5.593, 16.714], [6.749, 8.906, 14.993], [6.202, 4.09, 13.567], [5.904, 7.619, 13.434], [5.263, 9.584, 17.06], [4.976, 3.104, 15.287]]}, "structure_after_r2SCAN": {"cell_angstrom": [10.5, 10.5, 30.0], "elements": "Si O Si O O Si Si O Si O O O O Si O Si O O O O Si O Si O O Si Si Si O O O O Si O O Si O O O Si O O O Si O Si O O O O O O O Si Si O O O O O O O Si Si Si O Si O O Si O O O Hf O O O Hf Hf O Hf O O O O O O O O O O Hf O O O Hf O O O Hf O O O O O Hf O O O Hf O Hf O Hf Hf O Hf O O O O O Hf Hf O Hf Hf O O O Hf O Hf Hf O O Hf O O O Hf O Hf Hf O O O Ag Y Y Ag O Ag O O O O O O Ag Ag Ag Y O Y Y Y O", "tags": "000011000110111111111010000111101010110101001101010011001110000000001100122111212212122122211111112122112221221221221211122211112212211221222111111111111111111111111111", "positions_angstrom": [[4.75, 7.036, 8.646], [2.42, 5.132, 5.9], [0.911, 1.338, 6.165], [9.968, 1.146, 5.396], [6.803, 3.027, 11.626], [7.957, 6.48, 8.759], [4.015, 5.354, 6.277], [6.361, 6.863, 8.856], [9.177, 10.267, 5.829], [10.353, 8.373, 9.93], [8.096, 0.627, 11.987], [8.077, 5.046, 7.998], [1.076, 2.463, 15.339], [4.027, 0.799, 10.922], [8.379, 6.035, 10.29], [0.171, 8.381, 11.526], [2.831, 4.551, 10.284], [5.245, 6.128, 14.534], [4.484, 0.952, 9.361], [2.312, 8.431, 9.422], [1.497, 4.668, 9.375], [4.184, 5.686, 7.886], [3.132, 8.327, 10.968], [8.884, 2.545, 8.11], [4.571, 6.675, 5.489], [6.017, 2.934, 6.252], [1.333, 4.062, 6.493], [6.834, 1.453, 11.371], [4.077, 8.093, 12.378], [7.305, 6.08, 12.674], [3.824, 7.885, 16.908], [9.097, 10.41, 7.469], [0.139, 3.662, 11.794], [2.568, 8.235, 5.508], [3.177, 2.108, 11.344], [8.727, 3.839, 7.137], [10.425, 9.917, 12.061], [7.035, 1.109, 9.746], [7.56, 3.459, 6.048], [8.004, 9.062, 15.695], [10.188, 4.301, 6.5], [5.434, 0.737, 11.793], [1.618, 2.688, 5.659], [0.97, 7.788, 8.861], [0.994, 6.153, 9.038], [9.662, 0.731, 11.529], [4.386, 8.223, 7.585], [10.198, 2.132, 12.15], [6.209, 0.022, 7.504], [9.759, 0.784, 9.911], [0.701, 8.116, 7.326], [10.209, 9.089, 5.308], [0.323, 3.863, 10.192], [3.025, 3.693, 11.656], [6.171, 10.5, 5.874], [0.667, 1.459, 7.764], [8.677, 7.66, 8.053], [1.601, 3.9, 12.48], [4.245, 7.298, 10.14], [5.818, 1.536, 5.413], [7.659, 10.104, 5.298], [1.819, 3.884, 8.015], [4.148, 8.184, 5.963], [5.887, 1.155, 8.614], [1.2, 8.951, 6.022], [4.926, 4.071, 5.86], [9.696, 1.158, 8.354], [5.078, 9.391, 5.373], [9.548, 4.73, 12.323], [8.707, 6.068, 11.87], [1.77, 10.483, 6.034], [5.759, 2.565, 7.823], [3.675, 0.994, 16.412], [4.046, 2.823, 24.125], [0.046, 9.827, 22.537], [6.461, 4.554, 20.859], [7.555, 2.883, 14.721], [4.839, 9.93, 20.469], [6.712, 8.073, 23.022], [8.922, 10.397, 15.627], [4.048, 6.322, 24.124], [2.903, 1.074, 24.547], [6.578, 0.848, 16.94], [5.345, 8.072, 24.495], [3.974, 6.136, 18.757], [0.048, 6.325, 22.537], [5.296, 9.826, 22.539], [8.36, 2.599, 17.354], [0.093, 4.573, 24.492], [7.822, 2.823, 22.734], [7.824, 6.323, 22.732], [2.462, 4.626, 19.052], [6.473, 8.112, 20.921], [9.537, 4.861, 19.798], [6.01, 2.745, 18.683], [5.246, 6.292, 20.384], [3.99, 8.005, 20.433], [0.758, 1.018, 20.743], [8.152, 4.573, 24.545], [0.142, 6.369, 20.439], [5.293, 2.824, 22.538], [2.904, 8.074, 24.546], [1.396, 6.34, 18.828], [1.284, 8.108, 20.913], [0.043, 2.822, 22.534], [9.297, 2.822, 24.122], [2.901, 4.574, 24.55], [3.862, 1.196, 20.577], [5.343, 4.572, 24.494], [9.3, 9.822, 24.125], [6.469, 1.071, 20.831], [9.297, 6.322, 24.122], [0.096, 1.074, 24.494], [6.436, 2.729, 16.363], [1.461, 4.573, 23.021], [2.574, 9.824, 22.735], [2.943, 2.66, 15.852], [5.296, 6.323, 22.537], [1.198, 3.045, 18.792], [8.645, 2.425, 19.901], [1.293, 4.602, 20.913], [8.154, 1.075, 24.549], [4.048, 9.824, 24.124], [6.711, 1.073, 23.024], [9.312, 7.827, 20.103], [0.088, 9.662, 20.212], [7.584, 8.336, 19.203], [1.055, 9.171, 18.516], [2.571, 2.824, 22.736], [2.575, 6.322, 22.735], [5.093, 2.721, 20.511], [5.344, 1.075, 24.496], [1.46, 1.073, 23.02], [2.835, 8.002, 18.714], [8.828, 10.159, 19.282], [7.823, 9.824, 22.741], [1.462, 8.073, 23.021], [3.666, 9.843, 18.727], [8.154, 8.07, 24.548], [0.095, 8.075, 24.493], [6.71, 4.573, 23.021], [6.7, 6.49, 18.96], [7.482, 1.123, 18.865], [-0.029, 2.935, 20.374], [7.473, 8.61, 17.194], [8.986, 7.805, 15.258], [4.232, 4.291, 12.477], [7.971, 6.12, 15.994], [9.461, 1.946, 15.565], [7.665, 4.367, 18.916], [3.054, 6.254, 13.302], [1.676, 7.842, 11.79], [6.198, 4.31, 9.843], [3.914, 4.334, 20.402], [6.188, 9.862, 18.974], [9.578, 7.396, 12.219], [6.628, 4.738, 16.875], [3.177, 9.994, 11.095], [3.122, 4.205, 17.133], [7.939, 9.273, 9.32], [-0.011, 8.448, 16.787], [2.341, 1.191, 18.503], [4.677, 5.814, 16.625], [6.56, 9.132, 14.888], [6.142, 4.224, 13.509], [5.9, 7.747, 13.346], [5.033, 9.814, 16.901], [4.811, 3.309, 15.174]]}, "run_times": ["melt and quench of 2 cells with the learned potential PET-MAD, 64 runs (168 atoms): 2,908 to 5,626 s each on 4 vCPUs (AMD EPYC, Intel Xeon).", "r²SCAN relaxation, 120 runs (168 atoms): 112 to 866 s each on 16 vCPUs (AMD EPYC, Intel Xeon).", "HSE06 single point, 4 runs (168 atoms): 666 to 1,757 s each on 16 vCPUs (AMD EPYC, Intel Xeon)."]}